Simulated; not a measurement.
{"what": "the Si 2p and O 1s XPS lines at a defect", "defect": "a vacancy of O", "place": "0.3 Å into the Si₀.₇₅Ge₀.₂₅ from interface 1, strained Si₀.₇₅Ge₀.₂₅(001) under SiO₂", "stack": "SiO₂ on strained Si₀.₇₅Ge₀.₂₅(001)", "series": ["XPS lines: the vacancy at site 208 in a stack of SiO₂ on Si(001) (model 3), and in stacks of the same bonding, by the channel's share of Ge", "XPS lines: the O vacancy in a stack of SiO₂ on strained Si₀.₇₅Ge₀.₂₅(001), by its depth at interface 1, strained Si₀.₇₅Ge₀.₂₅(001) under SiO₂"], "model": "The clean cell has 208 atoms and is 10.9 × 10.9 Å in the plane. It repeats 18 Å of Si₀.₇₅Ge₀.₂₅ and 12 Å of amorphous SiO₂, with no vacuum. In the plane the Si₀.₇₅Ge₀.₂₅ has r²SCAN's lattice constant of Si (a = 5.444 Å). The alloy is ordered, but its atoms that bond to the film's anions are all Si, and so are those that bear H. Its band edges are those of a 16-atom cell of another order, which in r²SCAN lay within 0.06 eV (about 10% of the gap) of the mean of six random 64-atom ones. The film is one small, fully bonded network of about 2.2 g/cm³, which stands in for the glass. The channel's atoms with one, two and three bonds to O number 2, 5 and 2 at interface 1, and 2, 5 and 0 at interface 2. The cell has the bonds of a model of SiO₂ on Si(001). That is one of 48 networks that were annealed by switching bonds under a model of springs, with six H atoms on chosen sorts of site. The learned potential PET-MAD relaxed the lowest, and r²SCAN chose among eight for a low energy, a clean gap, a small field in the channel and a usual density. The cell was aged until 47 anneals and pushes with PET-MAD proposed nothing that r²SCAN put 0.01 eV lower. r²SCAN then relaxed its atoms and its period. A real interface has many local structures, and this is only one. The disorder of so small a cell leaves a built-in field of about 0.5 V/nm in the film, in HSE06, which shifts its levels with depth. The alloy's order has two planes of pure Si and two of half Ge in turn, which a trend with depth will follow. The three planes beside interface 2 have no Ge.", "method": "XPS binding energies by ΔSCF in VASP 6.6.1, with plane waves to 420 eV and PAW potentials, in the screened hybrid HSE06, the meta-GGA r²SCAN and the GGA PBEsol, each self-consistent. A binding energy is the total energy with one core electron taken from one atom, less the ground state's, with the atoms held. The valence electrons relax about the hole. The hole is spherical and has no spin, and the other core electrons are frozen, so there are no multiplets, spin–orbit splittings, satellites or widths. The structures were relaxed beforehand in our DFT code's HSE06. The runs have the one k-point (¼, ¼, ¼). The electron leaves the cell, and the hole's periodic images are removed by this study's own solution of Komsa and Pasquarello's model, with the layers' calculated optical permittivities. That leaves a lone hole at its nearest interface, with the thick layer on each side going on for ever, and with any layer of under 8.5 Å between them as it is. No layer has free carriers. The defect has the lowest form that a search found near its site, from starts that were built by rule or proposed by learned potentials. It's named as it was built, and its bonds show what it became. Only a few of the added and near atoms have a hole. Most near ones were picked for a bond to an added atom or for the largest change of their potential in our DFT code, so they aren't typical. Each charge has the spin that a search for lower electronic states found in our DFT code, and keeps it with the hole. Of the charges that stayed at the defect, those given are up to three that HSE06 has lowest as the Fermi level crosses the gap of Si₀.₇₅Ge₀.₂₅, with the one at its top, and the neutral one of a bare O vacancy. None under −4 was tried, and those over +4 only for some impurities and added protons. The defect's own images are removed by that model too, with static permittivities, and its cell is lined up with the clean stack at the far atoms. The PAW files are Ge_d_GW, H, O and Si_GW. VASP's warning from BRMIX comes once, as a charged cell's run starts from neutral atoms' densities, and is harmless there. Where mixing didn't settle, a run went on by direct minimisation, and any error from FEXCP is that first try's.", "known_errors": "Against measurements, this study's HSE06 values (r²SCAN's at metals) were off on average by 0.32 eV (28.4%) in 55 shifts of atoms at interfaces or defects (with the right sign in 50 of the 51 of 0.3 eV or more), 0.33 eV (12.1%) in 16 shifts between layers (with the right sign in 16 of the 16 of 0.3 eV or more) and 0.42 eV (42% of a typical shift of 1 eV) in 38 lines counted from another element's or from a metal's Fermi level. Our marks are 25% with nine right signs in ten for each of the first two groups, and 0.5 eV for the third. By those, the first misses. Without GeO₂'s values, whose miss led us to change Ge's PAW file, the first group was 0.29 eV (26.6%) off, and the first misses. 49 more measured values have no calculated one. A measured peak's assignment to a bonding is itself often inferred, and some were measured on another shell, as Ga's and Ge's 3d. Of the shifts in the first two groups, Si's 36 were 0.20 eV (10.8%) off; O's 12 were 0.50 eV (32.1%) off. As a test of the frozen core, HSE06's shifts between gas molecules were set against all-electron ΔSCF in PySCF: Si 2p was, on average over 5 shifts, 0.26 eV (12%) too large; O 1s was, on average over 15 shifts, 0.02 eV (1%) off. In r²SCAN, a cell of twice the area moved six shifts in three clean stacks by up to 0.04 eV (4% of a shift of 1 eV), and a 4 × 4 mesh of k-points by up to 0.01. A shift between two layers includes this model's interface dipole. Its error can only be judged from the band offsets, which have the functional's own error too. Over this study's defects the size checks average 0.02, 0.03 and 0.07 eV at charges 0, ±1 and ±2 (about 9, 3 and 6% of the initial-state changes), though far-reaching forms have none. At ±3 and ±4, where few have one, the correction for the defect's images averages 0.4 eV (25%). No higher charge has one, so those are the least sure. ", "conventions": "A shift is positive where the binding energy is higher, and counts from a layer's mean line in the clean stack: Si 2p from that of the Si₀.₇₅Ge₀.₂₅ and O 1s from that of the amorphous SiO₂. A mean line is that of the layer's regular inner atoms, with their mean initial state and the mean screening of up to three of them. A shift's initial-state part is that of the core's Kohn–Sham level in the ground state, and its final-state part is the rest, which comes from how the hole is screened. Each binding energy is calculated as a difference from the same line in a gas, and put on an absolute scale by the measured Si 2p at 107.3 eV in SiH₄ (as given in Ozaki, arXiv:1607.05544, 2016) and O 1s at 539.9 eV in H₂O (as given in Huang, J. Chem. Theory Comput., 20, 7990, 2024). A shift uses no measured value. The valence edge of Si₀.₇₅Ge₀.₂₅ is its bulk's, at the layer's middle in the clean stack, in each functional's own bands, and a crystal's includes spin–orbit coupling. Its distance from this cell's last filled level is our DFT code's, with r²SCAN's for PBEsol. A measurement from the Fermi level is higher by that level's height over the edge. An IAO charge is an atom's charge in our DFT code's intrinsic atomic orbitals, in HSE06, without the hole. Atoms keep their numbers in the clean stack. A depth counts from the plane that divides two layers, which an interface's own atoms can lie on either side of. Both interfaces are strained Si₀.₇₅Ge₀.₂₅(001) under SiO₂. Added atoms follow the last. A change is an atom's binding energy with the defect, less its own in the clean stack. Places in Å count from the defect's centre, with z across the layers. A size check is what a cell of twice the area, relaxed again, would add to a line's initial-state part, going by the potential at that atom in our DFT code's HSE06. The values don't include it.", "mean_lines_of_the_clean_stack": [{"line": "Si 2p", "layer": "Si₀.₇₅Ge₀.₂₅", "inner_atoms": 56, "of_which_a_hole_counts_in_the_mean": 1, "shift_eV": "the zero", "Si 2p binding energy from the valence edge of Si₀.₇₅Ge₀.₂₅, eV": {"HSE06": 99.41, "r²SCAN": 99.53, "PBEsol": 99.84}, "standard_deviation_of_their_initial_state_shifts_in_PBEsol_eV": 0.09, "slope_of_the_layer's_initial_state_shifts_along_z_in_PBEsol_eV_per_nm": -0.04, "part of the line that is screening by the other layers, in the continuum model, eV": 0.02}, {"line": "Si 2p", "layer": "amorphous SiO₂", "inner_atoms": 17, "of_which_a_hole_counts_in_the_mean": 3, "shift_eV": {"HSE06": 4.19, "r²SCAN": 4.3, "PBEsol": 3.9}, "Si 2p binding energy from the valence edge of Si₀.₇₅Ge₀.₂₅, eV": {"HSE06": 103.6, "r²SCAN": 103.83, "PBEsol": 103.75}, "standard_deviation_of_their_initial_state_shifts_in_PBEsol_eV": 0.22, "slope_of_the_layer's_initial_state_shifts_along_z_in_PBEsol_eV_per_nm": 0.67, "part of the line that is screening by the other layers, in the continuum model, eV": -0.24}, {"line": "O 1s", "layer": "amorphous SiO₂", "inner_atoms": 28, "of_which_a_hole_counts_in_the_mean": 3, "shift_eV": "the zero", "O 1s binding energy from the valence edge of Si₀.₇₅Ge₀.₂₅, eV": {"HSE06": 532.59, "r²SCAN": 532.88, "PBEsol": 533.03}, "standard_deviation_of_their_initial_state_shifts_in_PBEsol_eV": 0.15, "slope_of_the_layer's_initial_state_shifts_along_z_in_PBEsol_eV_per_nm": 0.67, "part of the line that is screening by the other layers, in the continuum model, eV": -0.24}], "the_same_atoms_in_the_clean_stack": [{"atom": "Si99", "place": "0.9 Å into the Si₀.₇₅Ge₀.₂₅ from interface 1", "bonds_angstrom": {"O190": 1.625, "O208": 1.637, "Si92": 2.346, "Ge91": 2.379}, "iao_charge": 1.11, "Si 2p shift, eV": {"HSE06": 1.79, "r²SCAN": 1.83, "PBEsol": 1.62}, "parts_of_PBEsol's_shift_eV": {"initial_state": 0.95, "final_state": 0.67}}, {"atom": "Si98", "place": "0.9 Å into the Si₀.₇₅Ge₀.₂₅ from interface 1", "bonds_angstrom": {"O203": 1.627, "O208": 1.648, "Ge95": 2.299, "Si90": 2.312}, "iao_charge": 1.08, "Si 2p shift, eV": {"HSE06": 1.47, "r²SCAN": 1.52, "PBEsol": 1.33}, "parts_of_PBEsol's_shift_eV": {"initial_state": 0.64, "final_state": 0.69}}, {"atom": "O200", "place": "1.8 Å into the amorphous SiO₂ from interface 1", "bonds_angstrom": {"Si117": 1.624, "Si105": 1.646}, "bond_angles_degrees": [133], "iao_charge": -0.91, "O 1s shift, eV": {"HSE06": -0.78, "r²SCAN": -0.79, "PBEsol": -0.8}, "parts_of_PBEsol's_shift_eV": {"initial_state": 0.02, "final_state": -0.82}}], "with_the_defect": [{"charge": "0", "net_spin_moment_mu_B": 0, "Fermi levels at which our DFT code's HSE06 has it lowest of the charges that stayed at the defect, in eV over the valence edge of Si₀.₇₅Ge₀.₂₅ where that layer comes nearest, in a gap of 0.91 eV": [0.0, 0.91], "place": "0.3 Å into the Si₀.₇₅Ge₀.₂₅ from interface 1", "new_bonds_angstrom": {"Si98–Si99": 2.6}, "atoms_with_a_hole": [{"atom": "Si99", "which": "1.4 Å from the defect's centre", "place": "0.8 Å into the Si₀.₇₅Ge₀.₂₅ from interface 1", "bonds_angstrom": {"O190": 1.657, "Si92": 2.364, "Ge91": 2.4, "Si98": 2.597}, "iao_charge": 0.58, "Si 2p shift, eV": {"HSE06": 1.18, "r²SCAN": 1.18, "PBEsol": 1.05}, "parts_of_PBEsol's_shift_eV": {"initial_state": 0.86, "final_state": 0.19}, "change_eV": {"HSE06": -0.61, "r²SCAN": -0.65, "PBEsol": -0.57}, "parts_of_PBEsol's_change_eV": {"initial_state": -0.09, "final_state": -0.48}, "size_check_eV": 0.0}, {"atom": "Si98", "which": "1.4 Å from the defect's centre", "place": "0.9 Å into the Si₀.₇₅Ge₀.₂₅ from interface 1", "bonds_angstrom": {"O203": 1.659, "Ge95": 2.323, "Si90": 2.325, "Si99": 2.597}, "iao_charge": 0.58, "Si 2p shift, eV": {"HSE06": 0.91, "r²SCAN": 0.91, "PBEsol": 0.8}, "parts_of_PBEsol's_shift_eV": {"initial_state": 0.59, "final_state": 0.21}, "change_eV": {"HSE06": -0.55, "r²SCAN": -0.61, "PBEsol": -0.53}, "parts_of_PBEsol's_change_eV": {"initial_state": -0.04, "final_state": -0.49}, "size_check_eV": 0.0}, {"atom": "O200", "which": "3.3 Å from the defect's centre", "place": "1.8 Å into the amorphous SiO₂ from interface 1", "bonds_angstrom": {"Si117": 1.626, "Si105": 1.65}, "bond_angles_degrees": [132], "iao_charge": -0.91, "O 1s shift, eV": {"HSE06": -0.75, "r²SCAN": -0.76, "PBEsol": -0.77}, "parts_of_PBEsol's_shift_eV": {"initial_state": 0.08, "final_state": -0.85}, "change_eV": {"HSE06": 0.03, "r²SCAN": 0.03, "PBEsol": 0.03}, "parts_of_PBEsol's_change_eV": {"initial_state": 0.06, "final_state": -0.03}, "size_check_eV": 0.01}], "near_atoms_angstrom": {"Si98": [0.99, -0.8, -0.53], "Si99": [-1.06, 0.81, -0.5], "O203": [1.83, -1.44, 0.75], "O190": [-1.83, 1.44, 0.82], "O108": [-0.73, -2.95, -0.18], "Si90": [-0.03, -2.55, -1.67], "Si92": [-0.22, 2.51, -1.91], "Ge95": [2.69, 0.17, -1.77], "Ge91": [-2.79, -0.19, -1.83], "O200": [1.71, 1.94, 2.11], "Si84": [1.24, 1.3, -3.29], "Si105": [2.31, 2.98, 0.98], "Si81": [-1.48, -1.55, -3.26], "Si123": [3.16, -2.1, 1.41], "Si131": [-3.21, 2.01, 1.47], "Si100": [0.93, 4.0, -0.55], "Si97": [-2.23, -3.57, -0.18]}, "PBEsol's initial-state changes of the near atoms' lines, with no hole, eV": {"Si98 2p": -0.04, "Si99 2p": -0.09, "O203 1s": 0.06, "O190 1s": 0.06, "O108 1s": 0.04, "Si90 2p": 0.08, "Si92 2p": 0.07, "Ge95 2p": 0.06, "Ge91 2p": 0.03, "O200 1s": 0.06, "Si84 2p": -0.05, "Si105 2p": -0.01, "Si81 2p": -0.06, "Si123 2p": 0.1, "Si131 2p": 0.11, "Si100 2p": -0.01, "Si97 2p": 0.0}}], "agreement_of_the_functionals_on_the_changes": {"margin": 0.1, "all methods": {"on_each_atom's_sign": {"agree": 2, "disagree": 0, "too_close_to_tell": 1}, "on_each_pair's_order": {"agree": 2, "disagree": 0, "too_close_to_tell": 1}}, "r²SCAN against HSE06": {"on_each_atom's_sign": {"agree": 2, "disagree": 0, "too_close_to_tell": 1}, "on_each_pair's_order": {"agree": 2, "disagree": 0, "too_close_to_tell": 1}, "mean_difference": -0.0333, "mean_absolute_difference_as_percent_of_the_mean_size": 8.4, "mean_absolute_difference_in_changes_between_atoms_as_percent_of_their_mean_size": 9.4}, "PBEsol against HSE06": {"on_each_atom's_sign": {"agree": 2, "disagree": 0, "too_close_to_tell": 1}, "on_each_pair's_order": {"agree": 2, "disagree": 0, "too_close_to_tell": 1}, "mean_difference": 0.02, "mean_absolute_difference_as_percent_of_the_mean_size": 5.0, "mean_absolute_difference_in_changes_between_atoms_as_percent_of_their_mean_size": 6.3}}, "median minutes for one hole on 32 CPUs, with each functional starting from the last one's orbitals": {"PBEsol": 3.3, "r²SCAN": 4.1, "HSE06": 18.9}, "run_times": ["single points of the ground state in VASP, in PBEsol, then r²SCAN, then HSE06, 2 runs (207 to 208 atoms): 2,430 to 2,966 s each on 32 vCPUs (AMD EPYC, Intel Xeon).", "single points with a core hole in VASP, in PBEsol, then r²SCAN, then HSE06, 13 runs (207 to 208 atoms): 1,120 to 2,847 s each on 32 vCPUs (AMD EPYC, Intel Xeon)."]}